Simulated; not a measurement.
{"formula": "RbMgAsI6", "space_group": "P312", "property": "doping limits", "method": {"name": "r²SCAN+rVV10 supercells of the charged native defects, at one k-point, corrected for their size, and set against HSE06's band edges", "program": "VASP 6.6.1, with our DFT code for the band edges and the permittivity, and pydefect 0.10.1 for the correction", "known_error": "Where two crystals' limits differed by 0.75 eV or more, the one with the lower value had reached the higher measured carrier density in 26 of 26 p-type pairs, mostly against three oxides, and 36 of 47 n-type ones, and in wide gaps the limits can be too hopeful by 0.7 eV or more."}, "notes": ["A limit is the Fermi level at which the first of these native defects costs nothing, and says nothing of whether a dopant dissolves or is shallow. The growth may be as rich in I as the element is at 0 K, and isn't limited by the hot gas.", "The remaining notes are on the crystal's structure and ground state.", "The gap of a halide in r²SCAN+rVV10 is typically 25 to 35% too narrow, by our tests.", "With spin–orbit coupling a gap in r²SCAN+rVV10 is usually too narrow, so it needn't be nearer the real one than the gap without."], "caution": "Some of these results are doubtful; see the notes after them.", "values": {"host_band_gap_eV": 3.22, "p_type_limit_above_valence_band_eV": null, "n_type_limit_below_conduction_band_eV": 1.85, "growth_for_these_limits": "the best for each doping"}, "structure": {"cell": {"a": 7.432, "c": 7.933}, "sites": [["Rb", "1a", 0, 0, 0], ["Mg", "1d", "1/3", "2/3", 0.5], ["As", "1f", "2/3", "1/3", 0.5], ["I", "6l", 0.3695, 0.003, 0.7104]], "relaxed_in": "r²SCAN+rVV10", "starting_structure": "a calculated one from the Alexandria database"}, "ground_state": {"method": "r²SCAN+rVV10", "program": "our DFT code", "energy_above_hull_meV_per_atom": 56, "magnetic_order": "none"}, "notes_on_the_results": {"notes": ["The limits are from vacancies of Rb, Mg, As and I; the vacancy of a whole AsI₆ ion; interstitial Rb, Mg, As and I; the antisites I on Rb, I on Mg, I on As, Rb on I, Mg on I, Mg on Rb, As on I, As on Rb, As on Mg, Rb on As and Mg on As. Net charges are in brackets, with any spin. With its electrons paired, each is taken at its usual charges, or, if it has none, at growing charges of both signs, up to one that is too great for it, and beyond 4 only as far as its ions' full charges lead. Unpaired electrons are tried where one of those states has a level for them. A listed state needn't be the defect's stable one anywhere in the gap, and at a high charge may include carriers that the host traps beside it. No molecular ion was calculated as an interstitial. The supercell has 54 atoms, and its images lie 12.9 Å apart. There, at one mean-value k-point, away from Γ, VASP relaxed 93 defect structures with PBEsol, and then, with r²SCAN+rVV10, each defect's best at each charge that it held. A relaxation stops, often at its first step in the second functional, once it is predicted to gain under 4 meV more in the first or 8 meV in the second, and that gain is counted. One that runs out of steps may have up to 50 meV left. The size correction (after Kumagai and Oba) uses a static permittivity of 5.6 to 13.1 by axis.", "Aligned by the mean electrostatic potential, HSE06's valence-band top lies 0.28 eV below r²SCAN+rVV10's, and its conduction-band bottom 0.22 eV above r²SCAN+rVV10's, whose gap is 2.71 eV with the supercell's settings. These values leave out spin–orbit coupling, which narrows the ground state's gap by 0.27 eV. The chemical potentials are bounded by the crystal's competing phases, calculated in our DFT code with r²SCAN+rVV10 at 0 K. Any lower form of its own formula is ignored. These energies put the crystal 56 meV per atom above its competing phases of other formulas, so it is taken as level with them, which narrows the chemical potentials' range or fixes them. No growth is in equilibrium with so unstable a crystal. Its own atoms' chemical potentials are on average 0.06 eV higher than those that are used, and one element's may be many times that, which could shift a limit either way.", "p-type limit: not settled, since the whole cell rearranged around interstitial As (5+), one form of interstitial As (3+), I on Rb (2+), I on Rb (4+), I on Mg (3+) and As on Rb (4+), which might pin first. The structures that did settle put it at 0.89 eV or more, counted from the valence-band top into the gap. With the Fermi level at that value, interstitial I (+) and As on Mg (+) cost nothing. This is with chemical potentials, counted from the elements at 0 K, of −3.46 eV for Rb, −3.49 eV for Mg, −0.53 eV for As and −0.09 eV for I, in equilibrium with solid AsI₃ from the Materials Project, solid MgI₂ from the Materials Project and solid Rb₃As₂I₉ from Alexandria.", "In that growth, with the Fermi level at the valence-band top, the formation energies, in the order in which the donors would pin it, are −0.89 eV for interstitial I (+), −0.89 eV for As on Mg (+), −1.45 eV for interstitial Mg (2+), −0.67 eV for interstitial Rb (+), −1.12 eV for As on Rb (2+), −1.55 eV for interstitial As (3+), −0.44 eV for Mg on Rb (+), −0.21 eV for the I vacancy (+), −0.39 eV for Mg on I (3+), −0.24 eV for interstitial As (2+, spin 1/2), 0.02 eV for I on Mg (+), 0.49 eV for As on I (2+), 0.40 eV for As on Rb (+, spin 1/2), 1.14 eV for I on As (2+), 0.85 eV for As on I (+, spin 1/2) and 1.02 eV for I on As (+, spin 1/2). Where a defect costs more at a greater charge, by these energies it never takes that charge with the Fermi level in the gap. For the AsI₆ vacancy (3+), interstitial Mg (+), Rb on I (2+), Mg on I (+), a lower form of Mg on I (3+), Mg on I (2+), a lower form of As on I (2+) and As on I (4+) there is only a rough estimate from PBEsol, by which each would pin the Fermi level later. Interstitial I (+) has 2 I at 2.94 Å.", "n-type limit: 1.85 eV, counted from the conduction-band bottom into the gap. With the Fermi level there, the Rb vacancy (−) costs nothing. This is with chemical potentials, counted from the elements at 0 K, of −3.28 eV for Rb, −3.14 eV for Mg, 0.00 eV for As and −0.26 eV for I, in equilibrium with elemental As, solid AsI₃ from the Materials Project, solid MgI₂ from the Materials Project and solid Rb₃As₂I₉ from Alexandria. The limit depends on how stable solid Rb₃As₂I₉ really is, for which only a predicted structure was used.", "In that growth, with the Fermi level at the conduction-band bottom, the formation energies, in the order in which the acceptors would pin it, are −1.85 eV for the Rb vacancy (−), −1.49 eV for Mg on As (−), −2.50 eV for the Mg vacancy (2−), −2.90 eV for the As vacancy (3−), −1.90 eV for I on Rb (2−), −0.94 eV for I on Mg (−), −1.67 eV for Rb on As (2−), −1.35 eV for the As vacancy (2−, spin 1/2), −0.63 eV for interstitial I (−), −0.47 eV for I on Rb (−, spin 1/2), −0.42 eV for the Mg vacancy (−, spin 1/2), −0.40 eV for As on I (2−), 0.24 eV for the I vacancy (−), 0.38 eV for Rb on As (−, spin 1/2) and 0.67 eV for As on I (−, spin 1/2). For I on Mg (3−), I on Mg (2−), I on As (2−), I on As (4−), I on As (−), I on As (3−), Rb on I (2−) and Mg on I (−) there is only a rough estimate from PBEsol, by which each would pin the Fermi level later. Around the Rb vacancy (−), its 6 nearest I (at first 3.57 Å away) move about 0.05 Å inwards.", "HSE06 often falls short in a gap this wide. DD-RSH-CAM, a hybrid whose exact exchange follows the crystal's screening in r²SCAN, puts the band edges 4.0 eV apart, by our DFT code and without spin–orbit coupling. With its edges in place of HSE06's, the same defects would give an n-type limit of 2.21 eV. In our tests on four oxides and nitrides, published n-type limits lay within about 0.2 eV of DD-RSH-CAM's, and three p-type ones between the two hybrids'.", "I on As (4+), I on As (3+), Rb on I (4+), As on Mg (3+) and As on Mg (2+) are left out, since each doesn't hold that charge here, and takes electrons from the valence band or from distant atoms. I on Rb (4−), Rb on I (4−), Mg on I (3−) and As on I (4−) are left out, since each doesn't hold that charge here, and gives electrons to the conduction band or to distant atoms. Whether a defect holds a charge was tested only in PBEsol or r²SCAN, so a state that is left out might be held with the Fermi level between r²SCAN's band edge and HSE06's. One of the runs for I on Mg (3+) gave no usable energy, so a cheaper form may have been missed."]}, "run_times": {"this_property": ["Our DFT code, r²SCAN single point, 2 runs (9 atoms): 11 s (3×3×3 k-mesh) and 23 s (5×5×5 k-mesh) on 4 vCPUs (Intel Xeon).", "Our DFT code, r²SCAN single point with band energies, 4 runs (9 atoms): from 13 s (4×4×4 k-mesh, bands at 4 k-points) to 30 s (3×3×3 k-mesh, bands at 36 k-points) on 4 vCPUs (Intel Xeon), summing to 1.7 min.", "Our DFT code, HSE06 single point with band energies (9 atoms, 3×3×3 k-mesh, bands at 4 k-points): 74 s on 16 vCPUs (Intel Xeon).", "Our DFT code, r²SCAN DFPT Γ-point phonons, permittivity and Born charges with their ground state (9 atoms, 4×4×4 k-mesh, further k-points of its own for the field's response): 75 s on 16 vCPUs (Intel Xeon).", "pydefect, finite-size charge corrections, 126 runs: 2 to 3 s each on 4 vCPUs, summing to 5.3 min.", "Our DFT code, r²SCAN DFPT permittivity and Born charges with their ground state (9 atoms, 4×4×4 k-mesh, further k-points of its own for the field's response): 33 s on 16 vCPUs (Intel Xeon).", "Our DFT code, RPA@r²SCAN dielectric matrix at one q-point with its ground state (9 atoms, 4 k-points, 1,583 empty bands, 150 eV screening cutoff): 83 s on 16 vCPUs (Intel Xeon).", "Our DFT code, DD-RSH-CAM single point (9 atoms, 3×3×3 k-mesh): 84 s on 16 vCPUs (Intel Xeon).", "Our DFT code, DD-RSH-CAM's screened stand-in single point with band energies (9 atoms, 3×3×3 k-mesh, bands at 4 k-points): 3.2 min on 16 vCPUs (Intel Xeon).", "Its runs, timed or not, include those on the perfect crystal, and any on an element, but not those behind its hull of competing phases."]}}